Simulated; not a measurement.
{"formula": "Y2Pd12Si7", "space_group": "P-3", "property": "relaxed structure and formation energy", "method": {"name": "r²SCAN", "program": "dft", "known_error": "On alloys and other crystals with few anions or none in our tests, it missed measured formation enthalpies by 0.05 eV per atom and volumes by 1.5% on average. Its competing phases and elements may have used any of our builds. Put on one zero, their energies agreed within 0.13 meV per atom in nine of ten, but about one magnetic run in fifty ended in another state."}, "notes": ["A learned potential took the relaxation's first steps, and DFT finished it. No distortion of lower symmetry was looked for, except any that an order of spins or orbitals brings, so the crystal may be unstable against one.", "The hull is built from a list of measured and predicted phases of these elements, in the same method. Most of those were relaxed by a learned potential and then loosely by DFT, which in a few left the potential's cell as it was.", "In our tests the cohesive energies of 22 transition metals missed by 0.4 eV per atom on average, and a compound carries its elements' errors in proportion.", "The states at the Fermi level are averaged over about 0.1 eV.", "A label such as Pd1 counts that element's sites, in the structure's order.", "The formation energy is relative to hcp Y (ferromagnetic in r²SCAN, unlike the real metal; the moments lower that metal by about 40 meV per Y atom), fcc Pd (ferromagnetic in r²SCAN, unlike the real metal; the moments lower that metal by about 10 meV per Pd atom) and diamond Si.", "Our list of phases has no other structure of this formula, so none was compared."], "structure": {"cell": {"a": 9.927, "c": 3.832}, "sites": [["Y", "2d", "1/3", "2/3", 0.2529], ["Pd", "6g", 0.0627, 0.4423, 0.7485], ["Pd", "6g", 0.1111, 0.2575, 0.2491], ["Si", "1a", 0, 0, 0], ["Si", "6g", 0.117, 0.7099, 0.7498]], "relaxed_in": "r²SCAN", "before_relaxation": {"source": "a calculated one from the Alexandria database", "space_group": "P-3", "cell": {"a": 10.016, "c": 3.843}, "sites": [["Y", "2d", "1/3", "2/3", 0.2537], ["Pd", "6g", 0.0633, 0.4431, 0.7489], ["Pd", "6g", 0.1116, 0.2581, 0.25], ["Si", "1a", 0, 0, 0], ["Si", "6g", 0.1173, 0.7101, 0.7499]]}}, "values": {"formation_energy_eV_per_atom": -0.83, "energy_above_hull_meV_per_atom": 0, "cohesive_energy_eV_per_atom": 5.12, "band_gap_eV": 0.0, "states_at_fermi_level_per_eV_per_atom": 0.28, "unenhanced_sommerfeld_coefficient_mJ_per_K2_per_mol_of_atoms": 0.66, "density_g_per_cm3": 8.39, "volume_Å3_per_atom": 15.57, "magnetic_order": "none", "dimensions_of_bonding": 3, "is_polar": false, "nearest_neighbours_Å": {"Pd–Si": 2.42, "Y–Si": 3.06}, "neighbours": {"Y": "6 Si (3 at 3.06 and 3 at 3.07 Å) and 12 Pd (3 at 3.13, 3 at 3.15 and 6 at 3.52 Å)", "Pd1": "4 Si at 2.43 to 2.54 Å, 5 Pd at 2.81 to 2.88 Å and 3 Y (1 at 3.13, 1 at 3.15 and 1 at 3.52 Å)", "Pd2": "4 Si (1 at 2.42, 1 at 2.44 and 2 at 2.53 Å), 7 Pd at 2.85 to 2.94 Å and 1 Y at 3.52 Å", "Si1": "6 Pd at 2.42 Å", "Si2": "7 Pd at 2.43 to 2.54 Å and 2 Y at 3.06 and 3.07 Å"}, "shortest_distances_of_other_pairs_Å": {"Si–Si": 3.73, "Y–Y": 3.83}, "lowest_mixture_of_other_formulas": [{"formula": "Pd2Si", "space_group": "P-62m", "share_of_atoms": 0.429, "formation_energy_eV_per_atom": -0.683, "structure_is_from": "the Materials Project"}, {"formula": "YPd2Si2", "space_group": "I4/mmm", "share_of_atoms": 0.374, "formation_energy_eV_per_atom": -0.976, "structure_is_from": "the Materials Project"}, {"formula": "Y3Pd20Si6", "space_group": "Fm-3m", "share_of_atoms": 0.197, "formation_energy_eV_per_atom": -0.834, "structure_is_by_analogy": true}], "energy_above_that_mixture_meV_per_atom": -8}, "notes_on_the_results": {"notes": ["The relaxed crystal is itself among the listed phases, one from Alexandria.", "No lower state came from starting with parallel spins."]}, "run_times": {"relaxation_and_ground_state": ["The learned potential PET-MAD, first guess at the structure, which DFT may not use (21 atoms): 16 s on 4 vCPUs (AMD EPYC).", "r²SCAN single point, 2 runs (21 atoms): 49 s (36 k-points, spin-polarised) and 49 s (96 k-points, light settings) on 4 vCPUs (Intel Xeon).", "r²SCAN single point, 3 runs (21 atoms): from 18 s to 27 s (both of those: 96 k-points, spin-polarised, light settings) on 16 vCPUs (Intel Xeon), summing to 68 s.", "r²SCAN relaxation (21 atoms, 144 k-points, 5 steps): 27 s on 16 vCPUs (Intel Xeon).", "r²SCAN single point with band energies (21 atoms, 160 k-points, bands at 128 k-points): 37 s on 16 vCPUs (Intel Xeon).", "Together these used 43 vCPU-minutes."]}}